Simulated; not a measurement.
{"formula": "Mn3RhN", "space_group": "Pm-3m", "property": "plasma frequency and Fermi velocity", "method": {"name": "r²SCAN", "program": "The DFT code and BoltzTraP2 26.3.1", "known_error": "In our tests on 28 metals, its plasma frequencies missed the measured ones by 13% in the median and were mostly too high, most of all in the magnets Fe and FeSn, at 1.7 and 2.6 times the measured."}, "notes": ["BoltzTraP2 interpolated the bands from 168 irreducible k-points. The sums over the Fermi surface are at 300 K, without spin–orbit coupling, averaged over magnetic domains. The plasma frequency is Drude's, unscreened. All electrons are taken to have one mean free path λ, which isn't calculated. Correlations that make electrons heavier are left out.", "These are the figures of the magnetic order that is given, and can change much with that order.", "The remaining notes are on the crystal's structure and ground state.", "r²SCAN can give a metal moments that are too large, or that the real one lacks, and can choose the wrong order.", "r²SCAN's large moments on Mn made several metals' volumes over 5% too large in our tests."], "caution": "The crystal's structure or ground state is in some doubt; see the notes after the results.", "structure": {"cell": {"a": 3.927}, "sites": [["Mn", "3c", 0, 0.5, 0.5], ["Rh", "1a", 0, 0, 0], ["N", "1b", 0.5, 0.5, 0.5]], "relaxed_in": "r²SCAN", "starting_structure": "a measured one from the Crystallography Open Database"}, "values": {"plasma_frequency_eV": 3.3, "rms_fermi_velocity_1e5_m_per_s": 3.48, "resistivity_times_mean_free_path_1e-16_ohm_m2": 17.4}, "ground_state": {"method": "r²SCAN", "program": "dft", "energy_above_hull_meV_per_atom": 0, "magnetic_order": "antiferromagnetic"}, "notes_on_the_results": {"notes": ["The remaining notes are on the crystal's structure and ground state.", "Learned potentials relaxed some other structures of this formula and put them higher, and DFT didn't calculate them, so one may still be lower.", "In its magnetic order, a distortion strains the crystal by up to 1.2% and shifts atoms by up to 0.06 Å, which is averaged out in the structure that is given."]}, "run_times": {"this_property": ["r²SCAN single point with band energies, 3 runs (10 atoms, 1,024 k-points, spin-polarised): from 41 s (bands at 72 k-points) to 84 s (bands at 320 k-points) on 16 vCPUs, summing to 2.9 min.", "BoltzTraP2, band interpolation and Boltzmann transport, 2 runs (10 atoms, 8 bands): 4 s (72 irreducible k-points) and 4 s (168 irreducible k-points) on 4 vCPUs (Intel Xeon).", "Together these used 47 vCPU-minutes."]}}